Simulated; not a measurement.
{"formula": "IrCuIn4", "space_group": "P4/mmm", "property": "optical response and colour of a metal", "method": {"name": "r²SCAN", "program": "dft", "known_error": "In our tests on 21 metals, its reflectance near 633 nm missed the measured one by 4 percentage points in the median, but by 19 to 28 in copper, TiN and AuAl₂, and in an earlier test by 38 in VN."}, "notes": ["The spectrum is that of independent particles, without local fields or spin–orbit coupling. The free electrons' damping isn't calculated, but taken as 0.1 eV. The transitions between bands are smeared by 0.1 eV, and their lifetimes, which would smooth peaks and dips, are left out.", "A reflectance is a flat surface's at normal incidence, and the colour is that of its mirror reflection in daylight. They and ε are means over polarisations. The film is free-standing and has that mean ε, and the sunlight is AM1.5G. The sphere is far smaller than the wavelength, and a value for a range is a mean over photon energy. The dip is the lowest clear local minimum from 390 to 750 nm, and its place is only rough.", "The lowest plasmon is taken as the first energy at which ε₁ rises through zero with an ε₂ under 2, or under 5 if that zero is sharp. The strongest peak of energy loss can lie far higher. Over 8 eV ε₁ often grazes zero, so the plasmon can be many eV wide, and another zero could have counted. Its energy hasn't been tested against measurement."], "structure": {"cell": {"a": 4.475, "c": 6.326}, "sites": [["Ir", "1a", 0, 0, 0], ["Cu", "1d", 0.5, 0.5, 0.5], ["In", "4i", 0, 0.5, 0.2511]], "relaxed_in": "r²SCAN", "starting_structure": "a calculated one from the Open Quantum Materials Database"}, "values": {"unscreened_plasma_energy_of_free_electrons_eV": 6.79, "least_unscreened_plasma_energy_over_polarisations_eV": 6.46, "polarisation_of_plasmon_and_onset": "none, as they are those of the mean ε", "lowest_plasmon_eV": 12.87, "interband_onset_eV": null, "reflectance_percent": {"450 nm": 52, "550 nm": 54, "633 nm": 65, "650 nm": 66}, "permittivity_at_633_nm": {"ε1": -9.0, "ε2": 12}, "dip_in_reflectance": {"wavelength_nm": 490, "reflectance_percent": 49}, "interband_ε2": {"0.5 eV": 52, "0.75 eV": 45, "1 eV": 36, "1.25 eV": 18, "1.5 eV": 13, "2 eV": 11, "3 eV": 15, "5 eV": 5.3}, "plasmonic_quality_−ε1/ε2_at_633_nm": 0.76, "colour_CIELAB": {"L*": 79, "a*": 7, "b*": 3, "C*": 8}, "sunlight_absorbed_by_an_opaque_piece_percent": 29, "daylight_through_a_10_nm_film_percent": 34, "width_of_hyperbolic_range_eV": 0.0, "absorption_of_a_small_sphere_in_water_um2_per_um3": {"400 to 700 nm": 19, "700 to 1350 nm": 3.7}, "mean_interband_ε2_from_800_to_2500_nm": 32}, "ground_state": {"method": "r²SCAN", "program": "dft", "energy_above_hull_meV_per_atom": 19, "magnetic_order": "none"}, "notes_on_the_results": {"notes": ["The free electrons' plasma energy is 6.79 eV (6.9 across c and 6.5 along c). With the transitions between bands, the lowest plasmon lies at 12.87 eV, where the mean ε₁ rises through zero and ε₂, with the free electrons' part, is 0.77.", "Up to 8 eV, the mean ε₂ of the transitions between bands has a local peak of 16 at 2.9 eV. It is already over 1 at 0.3 eV, the lowest energy that is looked at, so no onset is given. A clear window, in which it stays under 1 just above the plasmon, is looked for only where the plasmon lies under 5 eV.", "The absorption of a small sphere of it in water has no strong, clear peak between 0.5 and 5 eV, but rises to 95 μm² per μm³ by 5 eV. The sphere's plasmon needs ε₁ near −3.5 and a small ε₂.", "From 2.44 eV to 2.74 eV, ε₁ is negative for one polarisation and positive for another. But to count as hyperbolic it has to be larger in size than ε₂ in both, and no such range is 0.05 eV wide. Within that stretch it comes nearest at 2.56 eV, where ε is −2.1 + 13i across c and 1.0 + 14i along c."]}, "run_times": {"this_property": ["r²SCAN single point with independent-particle optics (6 atoms, 490 k-points, 245-point k-mesh for the optics, 88 bands, k·p interpolation between the k-points): 39 s on 4 vCPUs (AMD EPYC)."]}}